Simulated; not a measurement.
{"formula": "SrNiF6", "space_group": "R-3m", "property": "point defect", "of": {"defect": "S on F's site"}, "method": {"name": "r²SCAN supercell at one k-point, searched from several starting structures in PBEsol, corrected for its size, and set against HSE06's band edges", "program": "VASP 6.6.1, with our DFT code for the band edges and the permittivity, and pydefect 0.10.1 for the correction", "known_error": "Twenty-four acceptors' levels were 0.26 eV from measured ones on average, and mostly too deep; formation energies were 0.5 eV off for Schottky and Frenkel pairs, nearly all in halides, and a like calculation of neutral oxygen vacancies was 0.8 eV off."}, "notes": ["Charges from +3 to −1 were calculated, in a supercell of 72 atoms whose images lie 9.7 Å apart. There, at one mean-value k-point, away from Γ, VASP relaxed 17 defect structures with PBEsol, and then, with r²SCAN, the best at each charge that the defect held. A relaxation stops, often at its first step in the second functional, once it is predicted to gain under 4 meV more in the first or 8 meV in the second, and that gain is counted. One that runs out of steps may have up to 50 meV left. The size correction (after Kumagai and Oba) uses a static permittivity of 7.5 to 10.2 by axis.", "Only the nearest neighbours are listed, so longer bonds may be left out. The host's Ni may turn high-spin beside a defect, which wasn't sought, so lower states may have been missed.", "The remaining notes are on the crystal's structure and ground state.", "The gap of a halide in r²SCAN is typically 25 to 35% too narrow, by our tests."], "caution": "Some of these results are doubtful; see the notes after them.", "values": {"stable_charges": null, "transition_levels": null, "formation_energy_with_fermi_level_at_valence_band_top_eV": null, "formation_energy_with_fermi_level_in_mid_gap_eV": null}, "structure": {"cell": {"a": 7.106, "c": 6.625}, "sites": [["Sr", "3a", 0, 0, 0], ["Ni", "3b", 0, 0, 0.5], ["F", "18h", 0.115, 0.885, 0.6614]], "relaxed_in": "r²SCAN", "starting_structure": "a measured one from the Crystallography Open Database"}, "ground_state": {"method": "r²SCAN", "program": "our DFT code", "energy_above_hull_meV_per_atom": 0, "magnetic_order": "none"}, "notes_on_the_results": {"notes": ["The band edges are HSE06's, by our DFT code, 3.9 eV apart. Aligned by the mean electrostatic potential, HSE06's valence-band top lies 1.26 eV below r²SCAN's, and its conduction-band bottom 0.69 eV above r²SCAN's, whose gap is 1.98 eV with the supercell's settings. Unless it is said below, a deep level stays put while those edges move, so its depth changes by that edge's shift.", "The defect's levels aren't settled, since at a charge of +2 the whole cell rearranged. Started from the same rearrangement, the perfect supercell gains nothing that matters in PBEsol, so the rearrangement is the defect's own, and reaches too far for this cell.", "The study goes on without counting those runs of the defect, so none of the numbers below is settled. That leaves no calculated state at a charge of +2, though one there may be stable. It may lie far lower, so any formation energy below may be far too high, and any charge beyond those that were calculated is a guess. As the Fermi level rises through the gap, the defect's charge goes from +1 to 0. (+1/0) lies 2.17 eV above the valence-band top and 1.76 eV below the conduction-band bottom. But one of the defect's orbitals is on the border between those that move with their band edge and those that don't, which leaves its deepest level unsettled.", "At a charge of 0, with one unpaired electron and 75% of the atoms' spin on one Ni, it has 1 F at 1.67 Å, where F had 1 Ni at 1.77 Å and 1 Sr at 2.65 Å (of which 1 Sr is now 3.07 Å away and 1 Ni is now 2.16 Å away), and lies 0.4 Å off the site, and one F atom has moved 0.8 Å towards the defect's site. At a charge of +1, it has 2 F at 1.80 to 2.03 Å and 1 Ni at 2.18 Å, where F had 1 Ni at 1.77 Å and 1 Sr at 2.65 Å (of which 1 Sr is now 3.09 Å away), and lies 0.5 Å off the site.", "Formation energy, not settled: 8.46 eV with the Fermi level in mid-gap (6.49 eV at the valence-band top and 8.66 eV at the conduction-band bottom), under the conditions of growth that favour the defect most, with chemical potentials, counted from the elements at 0 K, of −6.56 eV for S and −1.14 eV for F, in equilibrium with solid SrNiF₅ (structure by analogy) and solid SF₆ from the Materials Project.", "At a charge of +3 and +2 at least one starting structure didn't settle, or rearranged the whole cell, and is left out.", "These further numbers aren't settled. A state at a charge of +2 isn't counted, since the whole cell rearranged. If it is counted, then by r²SCAN's own states, at +3, +2, +1, 0 and −1, (+2/0) lies 1.49 eV below the conduction-band bottom. The formation energy in mid-gap is then 7.70 eV, under the conditions of growth that favour the defect most.", "The remaining notes are on the crystal's structure and ground state.", "An estimate puts this formula's other structure higher. It rests on a stored DFT result in our DFT code's r²SCAN."]}, "run_times": {"this_property": ["Our DFT code, r²SCAN single point (8 atoms, 100 k-points): 7 s on 4 vCPUs (AMD EPYC).", "Our DFT code, HSE06 single point with band energies (8 atoms, 5×5×5 k-mesh, bands at 3 k-points): 30 s on 16 vCPUs (AMD EPYC).", "Our DFT code, r²SCAN single point with band energies (8 atoms, 176 k-points, bands at 4 k-points): 6 s on 4 vCPUs (AMD EPYC).", "Our DFT code, r²SCAN DFPT Γ-point phonons, permittivity and Born charges with their ground state (8 atoms, 160 k-points, further k-points of its own for the field's response): 22 s on 16 vCPUs (AMD EPYC).", "pydefect, finite-size charge corrections, 19 runs: 2 to 3 s each on 4 vCPUs, summing to 53 s.", "Its runs, timed or not, include those on the perfect crystal, and any on an element, but not those behind its hull of competing phases."]}}